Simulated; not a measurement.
{"formula": "Nd7O5(SeO3)4Cl3", "space_group": "P-1", "property": "band gap", "method": {"name": "HSE06, without phonons or spin–orbit coupling", "program": "our DFT code", "known_error": "In our tests on crystals other than halides to which it gave 4 to 6 eV, HSE06 missed 14 measured band gaps by 0.4 eV on average, nearly always too narrow, and 28 edges of absorption by as much, either way."}, "notes": ["Real 4f levels can lie within the gap, and absorb light below it.", "Coordinates of k are in the reciprocal axes of the conventional cell.", "The remaining notes are on the crystal's structure and ground state.", "Nd is calculated as trivalent, with its 4f electrons held in the core, so their moment and levels are left out. Its PAW file is pslibrary's, regenerated with an added f projector that was set by agreement with VASP."], "values": {"band_gap_eV": 5.4, "gap_type": "indirect, but nearly direct", "valence_top_at": "Γ", "conduction_bottom_at": "zone-boundary point k = (0.5, 0.5, 0)", "least_direct_gap_eV": 5.41, "least_direct_gap_at": "zone-boundary point k = (0.5, 0.5, 0)"}, "structure": {"cell": {"a": 6.989, "b": 9.584, "c": 15.738, "alpha": 87.66, "beta": 81.86, "gamma": 83.81}, "sites": [["Nd", "2i", 0.1095, 0.1596, 0.3095], ["Nd", "2i", 0.1206, 0.9926, 0.8661], ["Nd", "2i", 0.1335, 0.8388, 0.4483], ["Nd", "2i", 0.3382, 0.6387, 0.7545], ["Nd", "2i", 0.3661, 0.9974, 0.6284], ["Nd", "2i", 0.3682, 0.1597, 0.045], ["Nd", "2i", 0.376, 0.8458, 0.1923], ["Se", "2i", 0.1464, 0.7127, 0.9979], ["Se", "2i", 0.14, 0.2832, 0.7331], ["Se", "2i", 0.1949, 0.4423, 0.1641], ["Se", "2i", 0.3768, 0.2897, 0.4604], ["Cl", "2i", 0.2106, 0.6101, 0.5855], ["Cl", "2i", 0.348, 0.4028, 0.8762], ["Cl", "2i", 0.3704, 0.6063, 0.3288], ["O", "2i", 0.0033, 0.3875, 0.2323], ["O", "2i", 0.0307, 0.1445, 0.9972], ["O", "2i", 0.0432, 0.7779, 0.1977], ["O", "2i", 0.0815, 0.9592, 0.5758], ["O", "2i", 0.1123, 0.2221, 0.6375], ["O", "2i", 0.1627, 0.2252, 0.4624], ["O", "2i", 0.1659, 0.3825, 0.069], ["O", "2i", 0.188, 0.0536, 0.1645], ["O", "2i", 0.1989, 0.869, 0.7381], ["O", "2i", 0.2495, 0.745, 0.8949], ["O", "2i", 0.3132, 0.9569, 0.3314], ["O", "2i", 0.3167, 0.781, 0.0458], ["O", "2i", 0.3132, 0.1482, 0.7559], ["O", "2i", 0.3689, 0.3131, 0.1915], ["O", "2i", 0.4188, 0.0331, 0.9161], ["O", "2i", 0.452, 0.2436, 0.3551], ["O", "2i", 0.4878, 0.8485, 0.4926]], "relaxed_in": "r²SCAN", "starting_structure": "a calculated one from the Materials Project"}, "ground_state": {"method": "r²SCAN", "program": "our DFT code", "energy_above_hull_meV_per_atom": 0, "band_gap_eV": 4.35, "magnetic_order_without_4f_moments": "none"}, "run_times": {"this_property": ["Our DFT code, HSE06 single point with band energies (62 atoms, 6 k-points, bands at 7 k-points): 17 min on 32 vCPUs (Intel Xeon)."]}}